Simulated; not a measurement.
{"formula": "GeO2", "space_group": "Pbcn", "property": "point defect", "of": {"defect": "C on O's site"}, "method": {"name": "HSE06 supercell at one k-point, with the atoms held where r²SCAN left them after a search in PBEsol, and corrected for its size", "program": "VASP 6.6.1, with our DFT code for the band gap and the permittivities, and pydefect 0.10.1 for the correction", "known_error": "Only two deep acceptors' levels were checked, which were 0.06 and 0.13 eV deeper than measured."}, "notes": ["Charges from +4 to −2 were calculated, in a supercell of 96 atoms whose images lie 10.1 Å apart. There, at one mean-value k-point, away from Γ, VASP relaxed 19 defect structures with PBEsol, and then, with r²SCAN, the best at each charge that the defect held. A relaxation stops, often at its first step in the second functional, once it is predicted to gain under 4 meV more in the first or 8 meV in the second, and that gain is counted. One that runs out of steps may have up to 50 meV left. The size correction (after Kumagai and Oba) uses a static permittivity of 12.0 to 13.7 by axis.", "VASP then ran HSE06 on six of the defect's structures and on the perfect cell, with the atoms held. Those are the states that were stable in r²SCAN or might become so, and the hybrid hasn't tested any other charge. The valence-band top is the perfect cell's highest level, moved by r²SCAN's step from its k-point to the true top, and the gap of 4.0 eV is HSE06's by our DFT code.", "The remaining notes are on the crystal's structure and ground state.", "The gap in r²SCAN is typically 20 to 30% too narrow, by our tests."], "caution": "Some of these results are doubtful; see the notes after them.", "structure": {"cell": {"a": 4.31, "b": 5.326, "c": 4.771}, "sites": [["Ge", "4c", 0, 0.1578, 0.25], ["O", "8d", 0.2319, 0.1133, 0.5794]], "relaxed_in": "r²SCAN", "starting_structure": "a calculated one from the Materials Project"}, "values": {"host_band_gap_eV": 3.98, "stable_charges": [4, 3, 2, 1, 0, -1], "further_charges_may_be_stable": true, "transition_levels": [{"charges": "+4/+3", "above_valence_band_eV": 1.6, "below_conduction_band_eV": 2.37}, {"charges": "+3/+2", "above_valence_band_eV": 1.65, "below_conduction_band_eV": 2.33}, {"charges": "+2/+1", "above_valence_band_eV": 1.93, "below_conduction_band_eV": 2.05}, {"charges": "+1/0", "above_valence_band_eV": 2.17, "below_conduction_band_eV": 1.81}, {"charges": "0/-1", "above_valence_band_eV": 3.23, "below_conduction_band_eV": 0.75}]}, "ground_state": {"method": "r²SCAN", "program": "our DFT code", "energy_above_hull_meV_per_atom": 36, "magnetic_order": "none"}, "notes_on_the_results": {"notes": ["As the Fermi level rises through the gap, the defect's charge goes from +4 to +3, then +2, then +1, then 0, then −1. (+4/+3) lies 1.60 eV above the valence-band top and 2.37 eV below the conduction-band bottom. (+3/+2) lies 1.65 eV above the valence-band top and 2.33 eV below the conduction-band bottom. (+2/+1) lies 1.93 eV above the valence-band top and 2.05 eV below the conduction-band bottom. (+1/0) lies 2.17 eV above the valence-band top and 1.81 eV below the conduction-band bottom. (0/−1) lies 3.23 eV above the valence-band top and 0.75 eV below the conduction-band bottom.", "Counting from the valence-band top, the study from r²SCAN's energies, in the same gap, has (+4/+3) at 1.52 eV; (+3/+2) at 1.53 eV; (+2/+1) at 1.87 eV; (+1/0) at 2.28 eV; (0/−1) at 3.08 eV.", "At a charge of −1, with one unpaired electron and 74% of the atoms' spin on one C, it has 3 Ge at 1.86 to 1.89 Å, where O had 3 Ge at 1.87 to 1.94 Å. At a charge of 0, it has 1 O at 1.56 Å and 3 Ge at 1.93 to 2.02 Å, where O had 3 Ge at 1.87 to 1.94 Å, and lies 0.5 Å off the site. At a charge of +1, with one unpaired electron and 44% of the atoms' spin on one C, it has 1 O at 1.42 Å and 1 Ge at 1.94 Å, where O had 3 Ge at 1.87 to 1.94 Å (of which 2 Ge are now 2.14 to 2.21 Å away), and lies 0.6 Å off the site, and one O atom has moved 0.7 Å towards the defect's site. At a charge of +2, it has 1 O at 1.31 Å and 1 Ge at 1.95 Å, where O had 3 Ge at 1.87 to 1.94 Å (of which 2 Ge are now 2.15 to 2.62 Å away), and lies 0.7 Å off the site, and one O atom has moved 0.7 Å towards the defect's site. At a charge of +3, with one unpaired electron and 40% of the atoms' spin on one C, it has 2 O at 1.39 Å and 1 Ge at 1.98 Å, where O had 3 Ge at 1.87 to 1.94 Å (of which 2 Ge are now 2.52 to 3.25 Å away), and lies 1.3 Å off the site.", "At a charge of +2, HSE06 leaves a force of 1.3 eV/Å, net of any in the perfect cell, on an atom, so that state might gain up to some tenths of an eV by relaxing.", "No charge more positive than +4 was calculated, though it may reach one, so a level may be missing. Only the nearest neighbours are listed, so longer bonds may be left out.", "The charge +3 is stable by only 0.02 eV, which is within this method's error, so it may not be stable at all. HSE06 often makes so wide a gap too narrow, by a few tenths of an eV or, in the widest, by over 2 eV, so levels may lie further from one edge or both than is given, and one just inside the true gap may be missed.", "The remaining notes are on the crystal's structure and ground state.", "The crystal lies 36 meV per atom above another structure of this formula, one from the Materials Project in space group P4_2/mnm."]}, "run_times": {"this_property": ["Our DFT code, r²SCAN single point (12 atoms, 96 k-points): 5 s on 4 vCPUs (AMD EPYC).", "Our DFT code, HSE06 single point (12 atoms, 108 k-points): 21 s on 16 vCPUs (AMD EPYC).", "Our DFT code, r²SCAN single point with band energies (12 atoms, 216 k-points, bands at 4 k-points): 8 s on 4 vCPUs (AMD EPYC).", "Our DFT code, r²SCAN DFPT Γ-point phonons, permittivity and Born charges with their ground state (12 atoms, 150 k-points, further k-points of its own for the field's response): 25 s on 16 vCPUs (AMD EPYC).", "pydefect, finite-size charge corrections, 27 runs: 2 to 3 s each on 4 vCPUs, summing to 60 s.", "Its runs, timed or not, include those on the perfect crystal, and the semilocal search for the defect's structures."]}}